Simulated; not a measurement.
{"material": "amorphous C₉₅Si₅ at 3.450 g/cm³", "nominal_atomic_percent": {"C": 95.0, "Si": 5.0}, "how_its_cells_were_made": "Learned potentials (NEPs) cooled 6 melts of about 100 atoms (starting temperature 6000 to 6200 K) at 13 to 210 K/ps, at the stated density. Of several coolings of each, the amorphous one of lowest energy was annealed by the learned potential PET-MAD. The amorphous ones were 6 from NEP89. VASP, in r²SCAN+rVV10 without spin, then relaxed each glass's atoms at 0 K. Springs hindered gas molecules from forming while it was hot. The density is an input. So fast a quench leaves far more dangling bonds than a real film has, and the composition may really crystallise or unmix.", "cell": "Number 2 of 6. One cell's values scatter about the glass's.", "atoms_in_the_cell": {"C": 95, "Si": 5}, "structure": {"method": "A learned potential's quench, last relaxed in r²SCAN+rVV10 by our DFT code.", "cubic_cell_side_angstrom": 8.512, "positions_angstrom": {"C": [[0.39, 4.42, 6.56], [0.94, 2.39, 4.78], [1.01, 6.41, 2.75], [3.86, 1.77, 7.58], [7.35, 6.62, 1.7], [5.27, 1.57, 4.97], [2.77, 3.89, 4.65], [5.01, 5.17, 4.16], [3.97, 5.8, 6.34], [2.82, 0.07, 1.36], [7.73, 0.9, 5.33], [5.41, 6.15, 8.45], [4.44, 6.93, 0.73], [8.45, 8.39, 6.34], [8.27, 6.97, 4.5], [6.35, 2.9, 3.36], [7.5, 2.18, 6.17], [4.23, 1.8, 2.82], [6.22, 1.24, 0.02], [5.16, 4.42, 1.79], [2.11, 7.46, 0.68], [2.31, 0.49, 3.65], [2.49, 6.39, 6.6], [4.11, 3.99, 3.89], [0.87, 0.36, 3.56], [6.26, 5.13, 6.37], [2.73, 4.86, 0.31], [4.1, 6.21, 4.83], [8.02, 2.39, 1.72], [5.23, 0.53, 2.56], [1.84, 5.16, 4.68], [6.73, 2.64, 0.69], [8.32, 3.32, 5.47], [2.46, 6.69, 2.99], [6.81, 6.58, 0.26], [3.78, 2.7, 0.24], [6.31, 3.81, 8.22], [2.15, 7.37, 5.36], [7.94, 4.63, 3.21], [8.49, 0.02, 1.19], [5.56, 5.51, 2.73], [2.94, 2.25, 6.49], [4.69, 6.62, 2.23], [0.64, 7.03, 5.59], [0.89, 5.1, 3.48], [0.2, 7.64, 3.3], [3.39, 5.89, 2.23], [2.68, 0.33, 5.1], [1.4, 3.91, 2.66], [1.89, 1.44, 5.83], [5.96, 2.35, 6.21], [3.18, 3.45, 6.0], [5.19, 0.82, 1.08], [2.67, 6.36, 4.39], [0.01, 3.81, 2.02], [6.38, 5.12, 4.92], [2.52, 3.94, 1.64], [3.94, 4.16, 8.27], [4.49, 7.84, 3.05], [7.6, 8.0, 2.28], [5.36, 1.48, 7.25], [4.68, 7.61, 4.52], [6.08, 7.6, 4.98], [4.11, 4.27, 6.76], [5.65, 3.78, 6.75], [5.82, 3.09, 1.85], [6.96, 5.82, 2.88], [3.0, 8.05, 2.78], [1.08, 0.68, 6.88], [0.74, 7.42, 0.84], [1.93, 2.95, 3.77], [5.22, 4.7, 0.33], [4.94, 2.57, 3.87], [3.78, 0.24, 7.72], [1.23, 5.57, 6.02], [6.49, 0.47, 4.6], [3.03, 6.24, 0.8], [2.44, 2.7, 0.8], [4.66, 2.2, 1.43], [4.85, 0.14, 6.7], [2.07, 1.48, 1.53], [6.66, 0.53, 3.06], [4.15, 8.42, 0.58], [5.85, 7.55, 6.51], [0.05, 1.41, 4.13], [0.27, 6.18, 1.41], [7.22, 3.95, 4.3], [2.66, 1.77, 3.02], [4.23, 0.37, 5.31], [5.31, 6.23, 6.93], [0.17, 4.78, 0.84], [3.73, 4.4, 2.4], [6.95, 6.42, 4.36], [7.4, 1.84, 3.05], [0.52, 1.35, 1.24]], "Si": [[2.22, 7.91, 7.5], [1.29, 3.88, 8.16], [7.16, 8.06, 7.77], [7.58, 5.05, 7.79], [0.08, 1.9, 7.83]]}}, "density": {"method": "It's an input.", "g_per_cm3": 3.45}, "pressure": {"method": "The static pressure at that density, in r²SCAN+rVV10 by our DFT code.", "known_error": "It was within 1.5 GPa of VASP's in 19 films. It depends on the quench, and isn't a prediction of a deposited film's stress.", "caution": "Some of these results are doubtful; see the notes after them.", "gpa": 18.6, "notes_on_the_results": {"caution": ["At this density the quenched network is strongly compressed, so the values below aren't those of a film that is free of stress."]}}, "thermal_conductivity": {"method": "Calculated by the harmonic theory of Allen and Feldman, in r²SCAN+rVV10 without spin, by our plane-wave PAW DFT code. That relaxed the cell's atoms again at its volume, to 0.003 eV/Å, and found its force constants by perturbation theory, at 500 eV and the k-point (¼, ¼, ¼). They were interpolated to 4×4×4 wavevectors. The long-ranged forces of the Born charges are left out in this cell, where the filled and empty levels at that k-point, which may be a defect's, lie within 0.5 eV, and the levels there are smeared by 0.05 eV. A mode's diffusivity sums its couplings to the others by the heat flux, and we gave that sum's delta function a Gaussian's standard deviation of 3.1 meV, which is four spacings of the lower half of the modes. The modes have Bose–Einstein statistics, and the structure is frozen at every temperature. Anharmonicity, the long free paths of sound waves, any electrons' heat and a film's interfaces are left out.", "known_error": "It failed its check, and can read far too low. For 17 films of silicon nitride, silicon and carbon at room temperature, it gave a median 0.7 of the measured value, and 0.4 to 1.0 for eight in ten. It told them apart no better than one constant does. Hydrogenated silicon came out at a third of the measured value, and a bulk diamond-like carbon at under a tenth. Three carbon films read 0.8 to 1.5 at room temperature, and 0.4 to 0.9 at 100 K.", "cautions": ["Some of these results are doubtful; see the notes after them."], "at_300_k_w_per_m_k": 2.2, "along_x_y_and_z_at_300_k_w_per_m_k": [2.17, 2.41, 2.01], "by_temperature_w_per_m_k": {"100 K": 0.438, "150 K": 0.879, "200 K": 1.35, "250 K": 1.8, "300 K": 2.2, "400 K": 2.81, "500 K": 3.22, "600 K": 3.5}, "notes_on_the_results": {"cautions": ["In this cell, halving or doubling the Gaussian changes the value at 300 K by 17%.", "In this cell, halving or doubling the Gaussian changes the value at 100 K by 49%."]}}, "run_times": ["r²SCAN+rVV10 relaxation, perturbation theory and Allen–Feldman sums in our DFT code (100 atoms): 260 s on 16 vCPUs (AMD EPYC)."]}